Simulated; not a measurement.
{"material": "amorphous W₅₀Nb₃₂Ni₁₈", "nominal_atomic_percent": {"Nb": 32.0, "Ni": 18.0, "W": 50.0}, "how_its_cells_were_made": "The learned potential PET-MAD-S 1.6 cooled 6 melts of about 100 atoms (starting temperature 2500 to 2900 K) at 20 to 23 K/ps, with its pressure corrected to DFT's, to 45% of their starting temperature, and then to 300 K in a few ps. VASP, in r²SCAN at one k-point, without spin, then relaxed each glass's atoms and volume at 0 K. So fast a quench leaves more disorder than a real glass has, and the composition may really crystallise or unmix.", "cell": "Number 2 of 6. One cell's values scatter about the glass's.", "atoms_in_the_cell": {"Nb": 32, "Ni": 18, "W": 50}, "structure": {"method": "A learned potential's quench, relaxed in r²SCAN by VASP.", "cubic_cell_side_angstrom": 11.694, "positions_angstrom": {"Nb": [[1.54, 8.24, 5.95], [4.08, 9.99, 9.46], [7.48, 7.3, 1.66], [1.16, 8.2, 2.84], [9.08, 1.03, 2.83], [1.77, 3.35, 3.42], [8.1, 10.17, 1.73], [5.74, 6.56, 6.93], [2.69, 1.5, 1.81], [6.82, 10.96, 10.76], [10.15, 7.77, 1.33], [6.55, 4.81, 0.01], [4.35, 4.89, 4.5], [6.88, 11.67, 4.83], [8.66, 6.97, 6.69], [5.13, 3.68, 6.99], [4.75, 10.0, 6.24], [7.25, 4.53, 5.27], [2.92, 3.53, 9.06], [1.35, 8.62, 8.81], [1.29, 1.49, 8.14], [8.51, 0.94, 9.36], [10.79, 5.16, 0.04], [10.23, 7.82, 9.67], [2.95, 8.27, 11.67], [10.09, 4.6, 5.95], [7.4, 2.02, 6.61], [2.96, 5.84, 7.21], [1.14, 5.99, 9.83], [11.37, 0.34, 6.27], [4.28, 1.08, 6.95], [4.39, 0.38, 11.68]], "Ni": [[11.1, 1.19, 10.29], [0.21, 3.46, 10.08], [1.64, 10.8, 2.78], [6.64, 5.14, 2.75], [3.76, 1.02, 9.34], [3.6, 7.23, 9.41], [3.54, 8.83, 2.48], [0.19, 2.67, 5.57], [0.43, 10.13, 4.72], [1.01, 6.69, 0.63], [9.47, 1.76, 5.3], [1.83, 1.79, 10.93], [2.84, 9.8, 4.58], [8.92, 11.59, 6.96], [8.67, 6.13, 11.36], [3.63, 8.32, 7.4], [2.71, 10.49, 0.78], [7.9, 8.54, 11.12]], "W": [[2.22, 0.69, 4.96], [4.18, 3.04, 11.27], [6.92, 2.73, 3.2], [3.61, 5.61, 11.51], [0.65, 4.18, 7.6], [4.47, 3.8, 2.01], [9.66, 10.79, 4.69], [6.15, 0.58, 2.01], [10.98, 10.91, 8.8], [8.55, 9.7, 8.69], [1.35, 5.63, 4.94], [10.14, 5.11, 8.9], [6.13, 8.64, 8.72], [6.84, 2.2, 0.15], [6.03, 2.51, 9.35], [4.63, 2.08, 4.29], [5.91, 9.39, 3.58], [2.63, 3.22, 6.06], [0.37, 0.06, 0.7], [0.08, 0.89, 3.44], [2.64, 5.94, 2.43], [4.13, 11.27, 3.14], [5.44, 9.6, 0.91], [10.24, 2.45, 7.94], [1.74, 4.06, 0.53], [9.8, 10.29, 11.08], [5.21, 5.23, 9.31], [0.38, 9.1, 11.49], [11.63, 5.47, 2.7], [10.4, 3.29, 3.47], [7.65, 6.61, 9.25], [9.25, 3.22, 10.54], [11.33, 2.57, 0.99], [11.57, 6.69, 7.3], [9.12, 0.9, 0.3], [2.01, 10.71, 7.1], [10.58, 9.22, 6.75], [5.56, 7.47, 11.05], [10.82, 10.1, 2.36], [9.05, 5.82, 3.63], [8.74, 4.01, 1.57], [7.74, 4.23, 8.07], [5.0, 6.82, 1.98], [7.5, 9.42, 6.19], [6.47, 7.01, 4.46], [10.87, 7.47, 4.6], [1.76, 11.09, 10.1], [3.81, 7.48, 4.69], [8.63, 8.61, 3.96], [6.41, 11.43, 7.93]]}}, "density": {"method": "The volume that VASP's r²SCAN gave after the learned potential's quench.", "known_error": "Against 31 measured amorphous metals it was 3% high on average, and its root-mean-square error in a change was 9%.", "g_per_cm3": 13.7}, "resistivity": {"method": "Calculated by the Kubo–Greenwood formula, in r²SCAN without spin, by our plane-wave PAW DFT code, at 500 eV on a shifted 3×3×3 mesh. The formula's delta function is broadened to a half-width of 0.1 eV at 1/e of its height. The conductivity is averaged over the axes. The structure is VASP's relaxed one, with no thermal motion, so the temperature enters only by the Fermi function. Spin–orbit coupling, localisation beyond the cell, and a real sample's impurities, voids and surfaces are left out.", "known_error": "It narrowly missed our bar on 93 measured amorphous metals with under 40% of Mn, Fe and Co. It was about 10% low on average, and the root-mean-square error of the logarithm was 26% (32% among films), against 53% for one constant. By a split made afterwards, the 71 that are based on transition metals give 21% against 28%, with 83% of clearly different pairs in the right order, where our bar is 85%. All ten that measure over 300 µΩ cm came out at 0.4 to 0.7 of that. Only one of the 93 held nitrogen, and none was a boride or phosphide of an early transition metal.", "at_300_k_microohm_cm": 124.0, "at_other_broadenings_microohm_cm": {"0.05 eV": 129.0, "0.2 eV": 123.0, "0.4 eV": 121.0}, "notes_on_the_results": {"cautions": ["Among the checked alloys that were calculated at 100 to 200 µΩ cm, one constant did as well as this method (22%), so a small difference from another such alloy may not be real."]}}, "density_of_states": {"method": "Our sums over the same levels, in r²SCAN without spin, by our plane-wave PAW DFT code, each broadened by exp(−x²/s²) with s = 0.15 eV, and counting both spins.", "known_error": "It wasn't checked against measurements. A measured Sommerfeld coefficient is larger than the bare one, by the electrons' coupling to vibrations and spins.", "at_the_fermi_level_per_ev_and_atom": 0.83}, "run_times": ["r²SCAN ground state and Kubo–Greenwood sums in our DFT code (100 atoms): 328 s on 16 vCPUs (AMD EPYC)."]}